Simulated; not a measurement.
{"formula": "TiTaSe4", "space_group": "P2/m", "property": "relaxed structure and formation energy", "method": {"name": "r²SCAN+rVV10", "program": "dft", "known_error": "On layered crystals in our tests, it missed measured formation enthalpies by 0.08 eV per atom and volumes by 1.9% on average. Its competing phases and elements may have used any of our builds. Put on one zero, their energies agreed within 0.13 meV per atom in nine of ten, but about one magnetic run in fifty ended in another state."}, "notes": ["A learned potential took the relaxation's first steps, and DFT finished it. No distortion of lower symmetry was looked for, except any that an order of spins or orbitals brings, so the crystal may be unstable against one.", "The values with spin–orbit coupling rest on a further run, with no atom moved. All the others leave it out.", "The hull is built from a list of measured and predicted phases of these elements, in the same method. Most of those were relaxed by a learned potential and then loosely by DFT, which in a few left the potential's cell as it was.", "In our tests the cohesive energies of 22 transition metals missed by 0.4 eV per atom on average, and a compound carries its elements' errors in proportion.", "The states at the Fermi level are averaged over about 0.1 eV.", "A label such as Se1 counts that element's sites, in the structure's order.", "The formation energy is relative to ω-Ti (lower in r²SCAN+rVV10 than its usual form), bcc Ta and trigonal Se."], "structure": {"cell": {"a": 6.097, "b": 3.512, "c": 6.664, "beta": 107.49}, "sites": [["Ti", "1a", 0, 0, 0], ["Ta", "1e", 0.5, 0.5, 0], ["Se", "2m", 0.248, 0, 0.7494], ["Se", "2n", 0.2458, 0.5, 0.2462]], "relaxed_in": "r²SCAN+rVV10", "before_relaxation": {"source": "a calculated one from the Alexandria database", "space_group": "P2/m", "cell": {"a": 6.092, "b": 3.518, "c": 7.153, "beta": 106.32}, "sites": [["Ti", "1a", 0, 0, 0], ["Ta", "1e", 0.5, 0.5, 0], ["Se", "2m", 0.2529, 0, 0.7637], ["Se", "2n", 0.2398, 0.5, 0.232]]}}, "values": {"formation_energy_eV_per_atom": -1.111, "energy_above_hull_meV_per_atom": 10, "cohesive_energy_eV_per_atom": 5.12, "band_gap_eV": 0.0, "states_at_fermi_level_per_eV_per_atom": 0.37, "unenhanced_sommerfeld_coefficient_mJ_per_K2_per_mol_of_atoms": 0.88, "density_g_per_cm3": 6.65, "volume_Å3_per_atom": 22.68, "magnetic_order": "none", "formation_energy_with_spin_orbit_eV_per_atom": -1.11, "band_gap_with_spin_orbit_eV": 0.0, "states_at_fermi_level_with_spin_orbit_per_eV_per_atom": 0.39, "dimensions_of_bonding": 2, "is_polar": false, "nearest_neighbours_Å": {"Ti–Se": 2.56, "Ta–Se": 2.57}, "neighbours": {"Ti": "6 Se (4 at 2.56 and 2 at 2.57 Å) [TiSe₆ octahedron, angles 86 to 94°]", "Ta": "6 Se (2 at 2.57 and 4 at 2.59 Å) [TaSe₆ octahedron, angles 86 to 94°]", "Se1": "1 Ti at 2.57 Å and 2 Ta at 2.59 Å", "Se2": "2 Ti at 2.56 Å and 1 Ta at 2.57 Å"}, "shortest_distances_of_other_pairs_Å": {"Ti–Ti": 3.51, "Ta–Ta": 3.51, "Ti–Ta": 3.52}, "lowest_mixture_of_other_formulas": [{"formula": "Ti2TaSe6", "space_group": "P-31m", "share_of_atoms": 0.75, "formation_energy_eV_per_atom": -1.183, "structure_is_by_analogy": true}, {"formula": "TaSe2", "space_group": "P6_3/mmc", "share_of_atoms": 0.25, "formation_energy_eV_per_atom": -0.938, "structure_is_from": "the Materials Project"}], "energy_above_that_mixture_meV_per_atom": 10}, "notes_on_the_results": {"notes": ["Through its 6 Se, Ti shares edges with 2 Ti and 4 Ta. Through its 6 Se, Ta shares edges with 4 Ti and 2 Ta.", "The strongest bonds, judged by their lengths, form layers, and the shortest contact between those is Se–Se at 3.76 Å.", "Another structure of this formula, one from the Materials Project in space group P2/m too but with its atoms arranged differently, lies 8 meV per atom below the crystal. That structure has a formation energy of −1.119 eV per atom and 22.1 Å³ per atom, and is listed with 6 atoms in its primitive cell. On its own mesh of k-points, that structure's gap is zero in r²SCAN+rVV10.", "No lower state came from starting with parallel or opposed spins."]}, "run_times": {"relaxation_and_ground_state": ["The learned potential PET-MAD, first guess at the structure, which DFT may not use (6 atoms): 9 s on 4 vCPUs (Intel Xeon).", "r²SCAN+rVV10 single point, 8 runs (6 atoms): from 10 s (240 k-points, light settings) to 18 s (240 k-points, spin-polarised, light settings) on 4 vCPUs (AMD EPYC), summing to 1.7 min.", "r²SCAN+rVV10 single point, 4 runs (12 atoms, 120 k-points, spin-polarised, light settings): 11 to 17 s each on 16 vCPUs (AMD EPYC), summing to 57 s.", "r²SCAN+rVV10 relaxation, 2 runs (6 atoms): 16 s (270 k-points, 8 steps) and 17 s (672 k-points, 6 steps) on 16 vCPUs (AMD EPYC).", "r²SCAN+rVV10 single point with band energies (6 atoms, 336 k-points, bands at 456 k-points): 11 s on 16 vCPUs (AMD EPYC).", "r²SCAN+rVV10 single point with density of states (6 atoms, 128 k-points, 1,024-point k-mesh for the density of states): 10 s on 16 vCPUs (AMD EPYC).", "r²SCAN+rVV10+SOC single point with density of states (6 atoms, 128 k-points, 1,024-point k-mesh for the density of states): 34 s on 16 vCPUs (AMD EPYC).", "Together these used 46 vCPU-minutes."]}}